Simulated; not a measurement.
{"material": "Fd-3m TiW(100) [bcc (100)] on P6₃/mmc AuSn(10-11)", "family": "joints between two conductors", "design": {"substrate": "AuSn", "film": "TiW", "fit": 1}, "method": "One abrupt interface between two stoichiometric slabs in vacuum, at 0 K, with the film strained to the substrate. Indices are on the axes of each space group's standard setting. Each crystal was relaxed beforehand in r²SCAN+rVV10 in VASP. The learned potential PET-MAD ranked its faces and endings, and with D3 chose the arrangement, and but for magnetic metals and some other magnets set the film's thinning and inner displacements and each slab's far face, which DFT holds as they are. r²SCAN+rVV10 in our DFT code (PAW, 480 eV, dipole correction) relaxed up to 6 Å on each side of the interface, and the same atoms of each slab alone, for up to three pairs of endings. The values are those of the pair with the highest work of separation less the cost of its two cuts, which is the potential's less what the bare slabs gain in DFT.", "check_against_measurements": {"summary": "The works were compared with published values for 30 pairs. The 6 pairs of solid elements, whose values rest on estimated surface energies, were 0.27 J/m² off (root mean square), but the 24 of a metal on a carbide, nitride or boride, mostly measured as liquid drops and then raised by 28% (the median by which the solid metals' calculated surface energies exceed their liquids' measured surface tensions), were 1.3 J/m² too high on average, and their differences hardly beat predicting none (1.15 against 1.26 J/m²). The work functions of 41 faces, nearly all of elements, were 0.31 eV off, and 0.11 eV too low on average. Works between other compounds, and the distance, are unchecked. About a fifth of the library was added after this comparison: most of its magnets, ordered alloys and semimetals, every crystal of over 24 atoms, and those with Pr, Nd or a noble gas.", "properties": {"work of separation": {"bar": "missed, with an error in a change of 1.18 J/m², against a bar of 0.45 and 1.44 for predicting no change", "least_change_taken_as_resolved": "1.45 J/m²"}, "contact potential": {"bar": "missed, with an error in a change of 0.41 eV, against a bar of 0.30 and 0.82 for predicting no change", "least_change_taken_as_resolved": "0.45 eV"}}}, "warnings": ["TiW is a small ordered cell, which stands for a crystal whose mixed atoms are usually disordered.", "Nothing tests how far the two crystals would react in time, or whether this interface could be grown. Other faces, endings or oxygen contents can give very different values."], "substrate": {"formula": "AuSn", "space_group": "P6_3/mmc", "lattice_lengths_A": [4.334, 4.334, 5.586], "face": "(10-11)", "cells_in_the_ending": 1, "outer_planes_before_relaxing": "AuSn, Sn at 0.5 Å, Au at 1.8 Å", "on_the_relaxed_bare_face": "each element's outermost atom lies at a depth of 0.0 Å for Sn and 0.3 Å for Au", "bare_work_function_eV": 4.4}, "film": {"formula": "TiW", "space_group": "Fd-3m", "lattice_lengths_A": [6.341, 6.341, 6.341], "face": "(100)", "cells_in_the_ending": 1, "outer_planes_before_relaxing": "TiW, TiW at 1.6 Å", "on_the_relaxed_bare_face": "each element's outermost atom lies at a depth of 0.0 Å for Ti and 0.2 Å for W", "note": "The lattice lengths are the unstrained crystal's, and the bare levels the strained film's.", "bare_work_function_eV": 3.96}, "fit": "3 cells of TiW(100) on 2 of AuSn(10-11), with [011] along [1-210], in 58.3 Å² and 80 atoms; the film is strained by +0.1% and −3.3% in the plane and +2.2% along its normal", "values": {"work_of_separation_J_per_m2": 3.35, "shortest_distance_across_A": 2.69, "contact_potential_eV": -0.44}, "standard_errors": {}, "definitions": {"work_of_separation_J_per_m2": "The energy to part the interface into two relaxed slabs, with the film still strained.", "shortest_distance_across_A": "The shortest distance between an atom of the substrate and one of the film.", "contact_potential_eV": "The film's work function less the substrate's, on the bare faces that join."}, "search": ["the learned potential PET-MAD, with D3's dispersion, relaxed 32 placings of 2 pairs of endings, and has a work of separation of 3.69 J/m² for this one", "AuSn ends, before relaxing and in one cell of its face, in AuSn, Sn at 0.5 Å, Au at 1.8 Å", "TiW ends, before relaxing and in one cell of its face, in TiW, TiW at 1.6 Å", "TiW's indices are on its ordered cell's axes, and its (100) is the (100) face of its parent bcc"], "other_endings": ["in the same DFT with AuSn ending in Au, AuSn at 1.4 Å, Sn at 1.8 Å, which ranks 0.40 J/m² behind: contact potential −0.69 eV and work of separation 2.95 J/m², with a bare work function of 4.65 eV for AuSn and Ti–Au nearest across (its joined cell's furthest atom, of Au, moved 0.40 Å)"], "bonding": "shortest distance across 2.69 Å (Ti–Au, the film's atom first); contacts within 1.17 times their covalent radii and 0.7 Å of both atoms' shortest: Ti–Au 8.6 per nm² at 2.69–3.36 Å, Ti–Sn 15.4 per nm² at 2.80–3.26 Å, W–Au 8.6 per nm² at 2.82–3.27 Å, W–Sn 15.4 per nm² at 2.83–3.42 Å", "structure": {"cell_A": [[4.334, 0.0, 0.0], [0.0, 13.459, 0.0], [0.0, 0.0, 38.4]], "symbols": "Au Sn Au Sn Au Sn Au Sn Au Sn Au Sn Au Sn Au Sn Au Sn Au Sn Au Sn Au Sn Au Sn Au Sn Au Sn Au Sn Ti W Ti W Ti W Ti W Ti W Ti W Ti W Ti W Ti W Ti W Ti W Ti W Ti W Ti W Ti W Ti W Ti W Ti W Ti W Ti W Ti W Ti W Ti W Ti W", "substrate_atoms": 32, "positions_from_the_learned_potential_A": [[4.33, 5.43, 7.43], [2.17, 1.19, 8.23], [0.0, 2.87, 8.54], [2.17, 4.66, 8.88], [4.33, 0.54, 10.13], [0.0, 3.05, 11.46], [2.17, 4.89, 11.67], [4.33, 6.75, 11.91], [2.17, 2.54, 13.23], [2.17, 5.19, 14.43], [2.17, 0.27, 14.86], [0.0, 2.05, 15.02], [0.0, 4.55, 16.13], [2.17, 0.44, 17.65], [0.0, 2.34, 17.99], [2.17, 4.54, 17.88], [2.16, 12.16, 7.43], [4.33, 7.92, 8.23], [2.17, 9.6, 8.54], [4.33, 11.38, 8.88], [2.16, 7.27, 10.13], [2.17, 9.78, 11.46], [0.0, 11.62, 11.67], [2.17, 0.02, 11.91], [0.0, 9.27, 13.23], [0.0, 11.9, 14.44], [0.0, 7.02, 14.88], [2.17, 8.78, 15.03], [2.17, 11.26, 16.16], [0.01, 7.12, 17.72], [2.17, 9.1, 18.02], [0.0, 11.35, 17.95], [2.17, 0.22, 30.97], [0.0, 11.43, 30.71], [2.17, 11.43, 29.33], [0.0, 0.22, 29.32], [4.33, 11.43, 27.73], [2.17, 0.22, 27.69], [0.0, 0.22, 26.09], [2.17, 11.43, 26.09], [2.17, 0.21, 24.49], [0.0, 11.43, 24.48], [2.17, 11.43, 22.85], [0.0, 0.21, 22.89], [0.0, 11.44, 21.23], [2.17, 0.21, 21.29], [0.0, 0.24, 19.65], [2.17, 11.51, 19.74], [2.17, 9.19, 30.97], [0.0, 6.95, 30.71], [2.17, 6.95, 29.33], [0.0, 9.19, 29.32], [4.33, 6.95, 27.73], [2.17, 9.19, 27.69], [0.0, 9.19, 26.09], [2.17, 6.95, 26.09], [2.17, 9.19, 24.48], [0.0, 6.95, 24.48], [2.17, 6.94, 22.85], [4.33, 9.19, 22.84], [0.0, 6.93, 21.25], [2.17, 9.19, 21.23], [0.0, 9.13, 19.73], [2.17, 6.88, 19.71], [2.17, 4.71, 30.97], [0.0, 2.46, 30.71], [2.17, 2.46, 29.33], [0.0, 4.7, 29.32], [4.33, 2.46, 27.73], [2.17, 4.7, 27.69], [0.0, 4.7, 26.09], [2.17, 2.46, 26.09], [2.17, 4.71, 24.49], [0.0, 2.46, 24.5], [2.17, 2.46, 22.86], [0.0, 4.71, 22.88], [0.0, 2.46, 21.28], [2.17, 4.69, 21.26], [0.0, 4.74, 19.62], [2.17, 2.43, 19.84]], "relaxed_positions_A": [[4.33, 5.43, 7.43], [2.17, 1.19, 8.23], [0.0, 2.87, 8.54], [2.17, 4.66, 8.88], [4.33, 0.54, 10.13], [0.0, 3.05, 11.46], [2.17, 4.89, 11.67], [4.33, 6.75, 11.91], [2.17, 2.54, 13.23], [2.17, 5.19, 14.44], [2.17, 0.26, 14.85], [0.0, 2.04, 15.01], [0.0, 4.55, 16.17], [2.17, 0.45, 17.67], [0.0, 2.34, 17.98], [2.17, 4.55, 17.9], [2.16, 12.16, 7.43], [4.33, 7.92, 8.23], [2.17, 9.6, 8.54], [4.33, 11.38, 8.88], [2.16, 7.27, 10.13], [2.17, 9.78, 11.46], [0.0, 11.62, 11.67], [2.17, 0.02, 11.91], [0.0, 9.27, 13.23], [0.0, 11.9, 14.44], [0.0, 7.02, 14.89], [2.17, 8.77, 15.03], [2.17, 11.26, 16.2], [0.0, 7.1, 17.75], [2.17, 9.11, 18.03], [0.0, 11.39, 17.99], [2.17, 0.22, 31.02], [0.0, 11.43, 30.76], [2.17, 11.43, 29.38], [0.0, 0.21, 29.37], [4.33, 11.43, 27.78], [2.17, 0.21, 27.74], [0.0, 0.22, 26.14], [2.17, 11.43, 26.14], [2.17, 0.21, 24.53], [0.0, 11.42, 24.55], [2.17, 11.41, 22.89], [0.0, 0.21, 22.92], [0.0, 11.44, 21.25], [2.17, 0.21, 21.36], [0.0, 0.28, 19.71], [2.17, 11.5, 19.8], [2.17, 9.19, 31.02], [0.0, 6.94, 30.76], [2.17, 6.94, 29.38], [0.0, 9.19, 29.37], [4.33, 6.94, 27.78], [2.17, 9.19, 27.74], [0.0, 9.19, 26.14], [2.17, 6.94, 26.14], [2.17, 9.18, 24.54], [0.0, 6.94, 24.54], [2.17, 6.95, 22.87], [4.34, 9.18, 22.86], [0.0, 6.92, 21.27], [2.17, 9.2, 21.3], [0.0, 9.13, 19.76], [2.17, 6.9, 19.78], [2.17, 4.7, 31.02], [0.0, 2.46, 30.76], [2.17, 2.46, 29.38], [0.0, 4.7, 29.37], [4.33, 2.46, 27.78], [2.17, 4.7, 27.74], [0.0, 4.7, 26.14], [2.17, 2.46, 26.14], [2.17, 4.71, 24.52], [0.0, 2.46, 24.56], [2.17, 2.46, 22.89], [0.0, 4.71, 22.9], [0.0, 2.47, 21.33], [2.17, 4.68, 21.32], [0.0, 4.69, 19.67], [2.17, 2.42, 19.88]], "largest_force_eV_per_A": 0.03}, "run_times": ["structure search with the learned potential PET-MAD and D3 (80 atoms): 114 s on 16 vCPUs (Intel Xeon).", "r²SCAN+rVV10 relaxation of a slab in our DFT code, 5 runs (32 to 80 atoms): 59 to 384 s each on 16 vCPUs (Intel Xeon).", "r²SCAN+rVV10 single point of a slab in our DFT code, 5 runs (32 to 80 atoms): 78 to 285 s each on 16 vCPUs (Intel Xeon)."]}